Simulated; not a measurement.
{"formula": "Tb4GaSbS9", "space_group": "Aea2", "property": "the gap and the moments in a hybrid functional", "method": {"name": "a hybrid functional, starting from the crystal as relaxed in r²SCAN", "program": "dft", "settings": {"hybrid": "r2SCANh"}, "run_in": "r²SCANh", "as_run": ["The DFT code calculated the crystal as relaxed in r²SCAN, with no atom moved, in r²SCANh, which has 10% exact exchange at every range, with the rest of exchange and correlation from r²SCAN."], "in_general": "Bands and any moments are made self-consistent in the hybrid from the ground state's magnetic order, with atoms held and without spin–orbit coupling. The less a crystal screens, the more exact exchange it needs. In our tests against 125 nonmagnetic solids' measured gaps, HSE06 was mostly nearer where PBE0 gave under 5 eV, which averaged 0.5 too wide. PBE0 was nearer above. Beyond 6.5 eV both fell short. The DFT code gives the levels and the moments, and our own scripts find the band edges among them.", "caveats": ["The 4f electrons of Tb are held in the core, so these bands lack their levels, some of which may really lie inside a gap.", "Our PAW files hold the 4f electrons of Tb in the core, as those of a trivalent ion, so its 4f moments and levels are left out unless a method treats that shell by name."]}, "notes": ["The DFT code calculated the crystal as relaxed in r²SCAN, with no atom moved, in r²SCANh, which has 10% exact exchange at every range, with the rest of exchange and correlation from r²SCAN.", "The 4f electrons of Tb are held in the core, so these bands lack their levels, some of which may really lie inside a gap."], "values": {"band_gap_by_r²SCANh_in_eV": 3.17}, "structure": {"cell": {"a": 13.535, "b": 13.895, "c": 14.151}, "sites": [["Tb", "8b", 0.0997, 0.1719, 0], ["Tb", "8b", 0.104, 0.1096, 0.4526], ["Tb", "8b", 0.1857, 0.1661, 0.7187], ["Tb", "8b", 0.1878, 0.3904, 0.4916], ["Ga", "8b", 0.0906, 0.3949, 0.2272], ["Sb", "8b", 0.114, 0.4207, 0.7635], ["S", "4a", 0, 0, 0.0078], ["S", "4a", 0, 0, 0.6349], ["S", "8b", 0.0125, 0.1927, 0.8199], ["S", "8b", 0.0694, 0.2538, 0.5751], ["S", "8b", 0.0816, 0.0941, 0.2561], ["S", "8b", 0.0997, 0.4093, 0.9361], ["S", "8b", 0.1886, 0.3011, 0.1324], ["S", "8b", 0.1972, 0.4867, 0.3154], ["S", "8b", 0.2444, 0.2324, 0.3868], ["S", "8b", 0.2466, 0.0579, 0.0711]], "relaxed_in": "r²SCAN", "starting_structure": "a measured one from the Crystallography Open Database"}, "notes_on_the_results": {"notes": ["Band gap (r²SCANh): 3.17 eV, indirect, from a point near k = (0.35, 0.03, 0) to the zone-boundary point k = (0, 0, 1). The least direct gap is 3.21 eV, at a point near k = (0.28, 0, 0.01). r²SCAN's own gap is 2.60 eV, and its least direct gap is 2.65 eV. Here k is in the reciprocal axes of the conventional cell."]}, "run_times": {"this_calculation": ["r²SCANh single point with band energies (60 atoms, 4 k-points, bands at 6 k-points): 16 min on 32 vCPUs (AMD EPYC)."]}}